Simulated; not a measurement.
{"formula": "InBr3", "space_group": "C2/m", "property": "lattice thermal conductivity", "of": {"temperature_K": 600}, "method": {"name": "the phonons' Boltzmann equation with three-phonon, four-phonon and isotope scattering, and wave-like tunnelling between branches, on forces from r²SCAN+rVV10", "program": "The DFT code, phono3py 4.13 and FourPhonon 1.3, with our own scripts for the force constants", "known_error": "In our test of r²SCAN+rVV10 near 300 K on 14 crystals of layers or chains, and none of molecules, it was typically a factor of 1.4 from the measured value, and mostly too high."}, "notes": ["The conductivity is a mean over directions, for the perfect lattice as it is at 0 K, whether or not that survives to this temperature.", "The force constants were fitted to the forces in 178 randomly displaced supercells, with Born charges found by perturbation theory with r²SCAN.", "Across weak bonds the value is the least sure: in three layered crystals, other random supercells moved it by 11 to 24%, and the ratio of the best direction to the worst by up to 37%.", "The strongest bonds set the cubic forces' share, which says little of a loosely held atom.", "The carriers' medians are weighted by the heat that each mode carries, and that of the free path needn't be the product of the other two. These medians follow whichever modes still carry the heat, so more scattering can raise them.", "The carriers' speed along a direction is only its part that way, and the figures that name no direction are of the mean.", "Branches are counted from the lowest at each wavevector.", "The phonons' mesh has 1,210 wavevectors, and a listed mode's share of the heat is that of all its equivalent wavevectors together. The modes nearest Γ also stand for the longer waves that the mesh misses, so their shares, and those of the lowest frequencies, depend on the mesh. The four-phonon rates are sampled at random, so the lifetime and share of a mode that is scattered mostly that way can be far off.", "Tunnelling between branches is in the conductivity, and is left out of the shares of the heat and of the medians.", "An element's sites are numbered in the order in which the structure lists them.", "Wavevectors q are in the reciprocal axes of the conventional cell.", "The remaining notes are on the crystal's structure and ground state.", "The gap of a halide in r²SCAN+rVV10 is typically 25 to 35% too narrow, by our tests."], "caution": "Some of these results are doubtful; see the notes after them.", "structure": {"cell": {"a": 6.729, "b": 11.648, "c": 6.683, "beta": 109.16}, "sites": [["In", "4g", 0, 0.1665, 0], ["Br", "4i", 0.2321, 0, 0.2477], ["Br", "8j", 0.2474, 0.173, 0.7556]], "relaxed_in": "r²SCAN+rVV10", "starting_structure": "a measured one from the Crystallography Open Database"}, "values": {"conductivity_W_per_m_K": 0.76, "conductivity_by_axis_W_per_m_K": {"a": 1.0, "b": 0.96, "c": 0.39}, "principal_conductivities_W_per_m_K": [0.31, 0.96, 1.0], "isotopically_pure_conductivity_W_per_m_K": 0.76, "conductivity_in_100_nm_grains_W_per_m_K": 0.67, "conductivity_by_axis_within_one_100_nm_grain_W_per_m_K": {"a": 0.89, "b": 0.86, "c": 0.34}, "frequency_below_which_heat_is_carried_in_100_nm_grains_cm-1": {"50%": 32, "90%": 83}, "percent_of_heat_by_the_lowest_three_branches_in_100_nm_grains": 74, "lattice_thermal_diffusivity_mm2_per_s": 0.57, "isochoric_heat_capacity_MJ_per_m3_K": 1.33, "heat_carriers": {"median_free_path_nm": 8.9, "median_speed_km_per_s": 1.4, "median_lifetime_ps": 5.5, "percent_of_heat_capacity_that_carries_half_the_heat": 1.8}, "heat_carriers_along_the_best_direction": {"median_speed_km_per_s": 1.2, "median_lifetime_ps": 5.1, "percent_of_heat_capacity_that_carries_half_the_heat": 1.3}, "heat_carriers_along_the_worst_direction": {"median_speed_km_per_s": 0.98, "median_lifetime_ps": 8.6, "percent_of_heat_capacity_that_carries_half_the_heat": 0.42}, "frequency_below_which_heat_is_carried_cm-1": {"50%": 29, "90%": 78}, "percent_of_heat_by_frequency_cm-1": {"0 to 20": 29, "20 to 40": 40, "40 to 60": 15, "60 to 80": 6, "80 to 100": 4, "100 to 120": 1, "over 120": 4}, "percent_of_heat_by_branch": {"1": 20, "2": 26, "3": 32, "4": 5, "5": 1, "6": 2, "7 to 24": 15}, "modes_that_carry_the_most_heat": [{"branch": 3, "at": "q = (0, 1/5, 0)", "equivalent_wavevectors": 2, "frequency_cm-1": 16, "speed_km_per_s": 2.8, "lifetime_ps": 24, "percent_of_heat": 2.0}, {"branch": 3, "at": "q = (1/11, 0, 0)", "equivalent_wavevectors": 2, "frequency_cm-1": 13, "speed_km_per_s": 2.8, "lifetime_ps": 33, "percent_of_heat": 2.0}, {"branch": 3, "at": "q = (1/11, 0, −1/11)", "equivalent_wavevectors": 2, "frequency_cm-1": 14, "speed_km_per_s": 2.6, "lifetime_ps": 32, "percent_of_heat": 1.8}, {"branch": 3, "at": "q = (1/11, 1/5, 0)", "equivalent_wavevectors": 4, "frequency_cm-1": 21, "speed_km_per_s": 2.7, "lifetime_ps": 14, "percent_of_heat": 1.6}, {"branch": 3, "at": "q = (0, 1/5, 1/11)", "equivalent_wavevectors": 4, "frequency_cm-1": 18, "speed_km_per_s": 2.6, "lifetime_ps": 15, "percent_of_heat": 1.6}, {"branch": 3, "at": "q = (1/11, 1/5, −1/11)", "equivalent_wavevectors": 4, "frequency_cm-1": 22, "speed_km_per_s": 2.7, "lifetime_ps": 13, "percent_of_heat": 1.4}, {"branch": 2, "at": "q = (1/11, 0, 0)", "equivalent_wavevectors": 2, "frequency_cm-1": 7, "speed_km_per_s": 1.6, "lifetime_ps": 66, "percent_of_heat": 1.2}, {"branch": 2, "at": "q = (0, 1/5, 0)", "equivalent_wavevectors": 2, "frequency_cm-1": 9, "speed_km_per_s": 1.6, "lifetime_ps": 42, "percent_of_heat": 1.1}], "heat_capacity_weighted_anharmonic_linewidth_percent_of_frequency": 6.6, "cubic_forces_at_classical_thermal_displacements_percent_of_harmonic": 28, "four_phonon_percent_of_heat_carrying_phonons_scattering": 20, "tunnelling_percent_of_conductivity": 19}, "ground_state": {"method": "r²SCAN+rVV10", "program": "dft", "energy_above_hull_meV_per_atom": 0, "magnetic_order": "none"}, "notes_on_the_results": {"notes": ["The direction of the lowest principal value lies 1° from the normal to a and b.", "The conductivity would be 23% higher without four-phonon scattering, and 3% lower in the relaxation-time approximation.", "Our own correction for the longest sound waves, which phono3py's mesh samples poorly, gives 7% of the conductivity.", "The grains' walls are taken to scatter every phonon. The conductivity in grains includes 0.15 W/(m K) of tunnelling, which was calculated again with the walls' scattering added to the modes' widths. The values by axis within one grain include tunnelling.", "Tunnelling isn't calculated again for the mean values without four-phonon scattering and with one isotope of each element, but is held at 0.15 W/(m K).", "By the fitted force constants, the lowest optical mode at Γ is 55 cm⁻¹, with 94% of its kinetic energy on Br (91% on Br2); and the lowest mode of the waves that double the cell, at q = (0, 0, 1/2), is 18 cm⁻¹, moving the atoms mostly along b, with 66% of its kinetic energy on Br (44% on Br2 and 22% on Br1) and 34% on In. Under 40 cm⁻¹ the fit can be off by tens of cm⁻¹, and can hide a weak instability. A mode can be low because its atoms are heavy, so these shares needn't show which atom is held most loosely.", "At 600 K its phonons are strongly damped. Heat then also shifts their frequencies, which is left out, and can change the value by a third or more.", "A separate calculation of its harmonic spectrum, by frozen waves, found no imaginary mode at its own wavevectors."]}, "run_times": {"this_property": ["Drawing of randomly displaced supercells: 2 s on 4 vCPUs (AMD EPYC).", "r²SCAN+rVV10 single point, 64 runs: from 5 s (40 atoms, 4 k-points) to 12 s (40 atoms, 9 k-points) on 16 vCPUs (AMD EPYC), summing to 8.4 min.", "r²SCAN+rVV10 single point, 118 runs: from 8 s (24 atoms, 4 k-points) to 25 s (32 atoms, 4 k-points) on 4 vCPUs (AMD EPYC), summing to 27 min.", "r²SCAN DFPT permittivity and Born charges with their ground state (8 atoms, 36 k-points, further k-points of its own for the field's response): 9 s on 16 vCPUs (AMD EPYC).", "phono3py and FourPhonon, phonon Boltzmann transport with three-phonon scattering and randomly sampled four-phonon processes, after a fit of force constants to given forces (8 atoms, 1,210 three-phonon q-points): 6.4 min on 16 vCPUs (Intel Xeon).", "Together these used 5.8 vCPU-hours."]}}